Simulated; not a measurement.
{"material": "amorphous TiO₂", "defect": "Pd in place of Ti", "method": "These results are calculated by density functional theory, in the hybrid HSE06 unless a key names another functional. The film is modelled by 6 periodic cells, with no surface, which were chosen from 8 for a low energy and a wide gap. First the learned potential PET-MAD-S 1.6 quenched them from the melt at about 50 K/ps, with springs to keep hot anions from pairing. r²SCAN then aged each by keeping whichever of over 100 local disturbances lowered it, and r²SCAN+rVV10 relaxed it to zero stress. Plain r²SCAN then relaxed its atoms once more. Each site is a random Ti atom of a cell. The film only relaxes about the defect, and isn't melted or annealed with it, so an impurity that was there during growth may be bonded otherwise. Our plane-wave PAW DFT code relaxed each charge at fixed volume and spin, first in r²SCAN (500 eV) from distorted starts and from the neighbouring charges' structures, and then in HSE06 (450 eV) from the best of those, at Γ. Spin–orbit coupling and zero-point motion are left out. Charged cells have Kumagai and Oba's correction, and vertical levels that of Gake et al., both in our own code, with the film's dielectric constants from perturbation theory in r²SCAN, at Γ in one to three of its cells.", "known_error": "In our tests, mostly on vacancies, H and main-group guests in oxides and nitrides, a site's thermodynamic level in HSE06 moved by 0.05 eV in VASP at the same structures (root mean square), by 0.2 in a cell four times as large, and by 0.2 with 60% more starts, which moved a mean of six sites by 0.1. Most hardly moved, and a few by 1 eV or more. Those starts moved HSE06's vertical levels by 0.4 eV, and formation energies in both HSE06 and r²SCAN by 0.2, apart from two sites in Si₃N₄. Where we compared them, HSE06's gaps of such cells lay from about 1.5 eV under measured ones (SiO₂ and AlN) to about 1 over (Nb₂O₅), so whether a level near an edge is in a real film's gap isn't settled.", "check_against_measurements": "In HSE06, eleven vertical levels in amorphous oxides were 0.9 eV from measured absorption, photoemission and detrapping energies (root mean square), which misses our bar of 0.6, though an absorption also has the attraction that these leave out. The error in a change was 1.2 eV, against 2.1 for predicting none. HSE06's thermodynamic levels in two silicate glasses failed against redox potentials in melts: under 80% of pairs were in order, and changes were worse than predicting none. A melt compensates each charge and these cells don't, and the errors follow the defect's charge, by about 1 eV for each unit.", "definitions": "A level is the Fermi level at which two relaxed charges are equal in energy, whatever barrier lies between them. A vertical level keeps the atoms of its first charge, and has no attraction between electron and hole. Each method's edges are its own highest filled and lowest empty levels of the same cell with nothing added. They can be tail states, and they and the film's own traps can lie on the miscoordinated atoms that a fast quench leaves. U is the level at which a charge gains an electron less that at which it loses one. It is given only at sites where every carrier is on or beside the defect, and the spin on the Pd changes in both steps with no bond between anions made or broken, so its mean needn't be the difference of the mean levels. A carrier counts as spread if under about half of it lies in a sphere of 15 atoms' volume. So small a cell can't hold a shallow, hydrogen-like state. A state with no unpaired electron is spin-restricted. Each method has its own state of each charge, which is the lowest that it found, except that one with a spread carrier has to be 0.7 eV lower to count, and one with a carrier trapped elsewhere 0.5 eV. Charges that weren't tried can be lower, as the film itself can trap further carriers. A bond is any contact within 0.45 Å of the covalent radii's sum that no third atom bridges at over 80°. Formation energies have the Fermi level at the method's own valence edge, and exchange atoms with fcc Pd and ω-Ti. They leave out what the glass itself gained, where undoing the defect shows a gain. If the Pd held all the change, its formal valence would be the charge plus 4. An atom's spin or share is that in its Voronoi cell.", "charges_tried": ["+1", "0", "−1", "−2", "−3", "−4"], "site": "1 of 6", "place_angstrom": [1.39, 4.95, 1.73], "bonds_of_the_Ti_that_was_there_in_r2scan": "O at 1.89, O at 1.89, O at 1.91, O at 1.94, O at 2.00, O at 2.15 Å", "the_host_cells_atoms_by_number_of_bonds_in_r2scan": {"O": {"2": 14, "3": 55, "4": 3}, "Ti": {"4": 1, "5": 11, "6": 22, "7": 2}}, "structure_before_relaxing_made_from_the_r2scan_host": {"lattice_angstrom": [[10.664, 0.099, 0.021], [0.099, 10.546, 0.112], [0.021, 0.118, 11.075]], "positions_angstrom": {"O1": [8.8, 3.4, 10.56], "O2": [9.72, 7.33, 10.16], "O3": [4.75, 6.49, 8.78], "O4": [3.1, 1.81, 10.62], "O5": [5.94, 9.86, 2.09], "O6": [5.13, 2.06, 8.07], "O7": [6.82, 10.5, 8.27], "O8": [3.29, 4.92, 2.75], "O9": [7.16, 10.32, 5.16], "O10": [10.29, 5.09, 1.02], "O11": [1.79, 2.48, 8.04], "O12": [2.86, 7.14, 7.31], "O13": [4.77, 0.85, 5.67], "O14": [10.26, 10.37, 5.11], "O15": [7.7, 7.9, 4.35], "O16": [4.46, 7.49, 2.28], "O17": [3.17, 9.18, 0.49], "O18": [6.52, 1.99, 11.0], "O19": [8.03, 10.03, 11.21], "O20": [10.56, 7.24, 7.83], "O21": [1.97, 7.42, 9.89], "O22": [2.68, 9.36, 2.98], "O23": [3.44, 0.05, 8.22], "O24": [3.84, 6.53, 4.94], "O25": [1.55, 10.35, 9.68], "O26": [4.18, 1.03, 3.21], "O27": [5.15, 9.0, 4.48], "O28": [8.65, 10.0, 3.05], "O29": [1.54, 6.83, 1.8], "O30": [9.84, 3.79, 7.91], "O31": [1.67, 1.27, 3.7], "O32": [7.6, 3.96, 4.65], "O33": [9.68, 2.14, 3.57], "O34": [9.09, 7.87, 1.73], "O35": [2.23, 4.7, 11.14], "O36": [9.08, 6.11, 3.54], "O37": [8.79, 5.57, 6.03], "O38": [9.51, 9.46, 8.94], "O39": [1.17, 9.17, 7.6], "O40": [0.3, 9.16, 2.86], "O41": [4.83, 3.27, 4.34], "O42": [8.1, 3.45, 1.87], "O43": [4.47, 4.78, 6.66], "O44": [0.3, 9.07, 0.34], "O45": [8.47, 1.62, 6.17], "O46": [6.2, 7.94, 11.08], "O47": [2.41, 3.32, 5.16], "O48": [3.74, 4.14, 9.2], "O49": [6.92, 1.63, 3.42], "O50": [5.19, 10.28, 10.47], "O51": [0.47, 2.68, 10.43], "O52": [5.61, 3.86, 1.54], "O53": [7.49, 5.64, 0.33], "O54": [6.21, 4.44, 9.73], "O55": [10.56, 7.53, 4.98], "O56": [2.18, 8.62, 5.2], "O57": [6.32, 6.72, 5.97], "O58": [9.71, 1.13, 1.04], "O59": [5.24, 8.75, 7.02], "O60": [1.5, 4.92, 8.7], "O61": [6.12, 5.5, 3.34], "O62": [4.41, 6.05, 11.19], "O63": [0.78, 4.79, 3.56], "O64": [0.85, 3.05, 1.94], "O65": [8.29, 8.88, 6.92], "O66": [8.31, 1.38, 9.09], "O67": [10.45, 3.67, 5.52], "O68": [1.2, 5.61, 6.14], "O69": [10.38, 1.09, 7.86], "O70": [7.39, 6.85, 8.74], "O71": [2.15, 0.57, 5.9], "O72": [7.06, 3.81, 7.34], "Ti73": [9.82, 2.92, 1.1], "Ti74": [3.1, 5.91, 9.79], "Ti75": [6.64, 3.42, 3.13], "Ti76": [5.33, 3.8, 8.12], "Ti77": [3.32, 10.65, 10.24], "Ti78": [4.73, 5.55, 1.94], "Ti79": [8.93, 7.76, 8.34], "Ti80": [7.44, 5.97, 4.61], "Ti81": [0.98, 4.05, 7.27], "Ti82": [3.41, 1.68, 4.71], "Ti83": [3.72, 8.1, 3.95], "Ti84": [9.38, 8.11, 3.58], "Ti85": [5.81, 10.7, 3.7], "Ti86": [1.64, 8.59, 1.57], "Ti87": [0.62, 2.85, 3.87], "Ti88": [0.65, 8.61, 9.5], "Ti89": [4.6, 6.89, 6.95], "Ti90": [1.29, 10.05, 4.34], "Ti91": [9.83, 2.5, 9.2], "Ti92": [6.24, 6.41, 10.04], "Ti93": [1.54, 0.41, 7.6], "Ti94": [1.28, 7.54, 6.52], "Ti95": [9.12, 6.42, 0.58], "Ti96": [3.77, 4.58, 4.9], "Ti97": [5.05, 0.29, 7.38], "Ti98": [10.35, 5.62, 4.93], "Ti99": [9.4, 9.91, 1.3], "Ti100": [5.06, 8.83, 0.93], "Ti101": [8.68, 0.77, 4.37], "Ti102": [2.23, 3.2, 9.84], "Ti103": [8.46, 3.6, 6.33], "Ti104": [6.75, 8.65, 5.86], "Ti105": [7.0, 3.58, 0.18], "Ti106": [6.84, 0.49, 10.09], "Ti107": [8.76, 10.77, 7.73], "Pd108": [1.39, 4.95, 1.73]}}, "gap_in_hse06_ev": 4.27, "gap_in_r2scan_ev": 3.01, "levels": [{"charges": "+1/0", "above_valence_edge_in_hse06_ev": 1.06, "below_conduction_edge_in_hse06_ev": 3.21, "above_valence_edge_in_r2scan_ev": 0.48, "notes_on_hse06": ["Here the spin changes on the atoms beside the Pd, and hardly on the Pd itself."]}, {"charges": "0/−1", "above_valence_edge_in_hse06_ev": 2.23, "below_conduction_edge_in_hse06_ev": 2.04, "above_valence_edge_in_r2scan_ev": 1.71}, {"charges": "−1/−2", "above_valence_edge_in_hse06_ev": 2.78, "below_conduction_edge_in_hse06_ev": 1.49, "above_valence_edge_in_r2scan_ev": 2.16}, {"charges": "−2/−3", "above_valence_edge_in_hse06_ev": 3.42, "below_conduction_edge_in_hse06_ev": 0.85, "above_valence_edge_in_r2scan_ev": 2.69}, {"charges": "−3/−4", "above_valence_edge_in_hse06_ev": 3.69, "below_conduction_edge_in_hse06_ev": 0.58, "above_valence_edge_in_r2scan_ev": 2.73}], "vertical_levels": [{"from_charge": "+1", "to_charge": "0", "above_valence_edge_in_hse06_ev": 2.33, "below_conduction_edge_in_hse06_ev": 1.94}, {"from_charge": "0", "to_charge": "−1", "above_valence_edge_in_hse06_ev": 3.5, "below_conduction_edge_in_hse06_ev": 0.77}, {"from_charge": "−1", "to_charge": "0", "above_valence_edge_in_hse06_ev": 0.99, "below_conduction_edge_in_hse06_ev": 3.28}, {"from_charge": "−1", "to_charge": "−2", "above_valence_edge_in_hse06_ev": 3.81, "below_conduction_edge_in_hse06_ev": 0.46}, {"from_charge": "−2", "to_charge": "−1", "above_valence_edge_in_hse06_ev": 1.65, "below_conduction_edge_in_hse06_ev": 2.62}, {"from_charge": "−2", "to_charge": "−3", "above_valence_edge_in_hse06_ev": 4.58, "below_conduction_edge_in_hse06_ev": -0.31, "notes_on_hse06": ["Here it lies within the conduction band."]}, {"from_charge": "−3", "to_charge": "−2", "above_valence_edge_in_hse06_ev": 1.66, "below_conduction_edge_in_hse06_ev": 2.61}, {"from_charge": "−4", "to_charge": "−3", "above_valence_edge_in_hse06_ev": 2.83, "below_conduction_edge_in_hse06_ev": 1.44}], "u_by_charge_in_hse06_ev": {"−1": 0.55, "−2": 0.64, "−3": 0.27}, "states_in_hse06": [{"charge": "+1", "unpaired_electrons": 1, "carriers": "on or beside the defect", "lowest_of_the_charges_tried_at_fermi_levels": "below 1.06 eV", "formation_energy_in_r2scan_ev": 8.57, "correction_included_in_hse06_ev": 0.07, "bonds_of_the_added_Pd": "O at 1.91, O at 1.96, O at 1.96, O at 1.97, O at 1.97, O at 2.01 Å", "atoms_with_most_spin": [{"atom": "O35", "spin": 0.88, "from_the_added_atom_angstrom": 2.0, "bonds": "Pd at 1.97, Ti at 2.17, Ti at 2.31 Å"}], "other_minima": [{"uncorrected_energy_over_this_in_hse06_ev": 0.65, "unpaired_electrons": 1, "carriers": "some trapped elsewhere in the film"}, {"uncorrected_energy_over_this_in_hse06_ev": 0.7, "unpaired_electrons": 1}], "unpaired_electrons_tried_in_either_method": [1, 3, 5], "starts": {"HSE06": 3, "r²SCAN": 16}, "largest_force_ev_per_angstrom": 0.02, "relaxed_positions_of_atoms_that_moved_over_0.15_angstrom": {"O12": [2.79, 6.95, 7.43], "O20": [10.4, 7.17, 7.61], "O35": [2.14, 4.92, 11.0], "O41": [4.62, 3.3, 4.43], "O47": [2.31, 3.3, 5.41], "O60": [1.49, 4.88, 8.52], "O62": [4.56, 5.96, 11.29], "Ti73": [9.89, 2.95, 0.94], "Ti74": [2.84, 6.07, 9.13], "Ti75": [6.79, 3.41, 3.02], "Ti81": [1.01, 3.89, 6.98], "Ti88": [0.62, 8.73, 9.61], "Ti96": [3.64, 4.6, 5.03], "Ti102": [2.27, 3.21, 9.66]}}, {"charge": "0", "unpaired_electrons": 0, "carriers": "on or beside the defect", "lowest_of_the_charges_tried_at_fermi_levels": "above 1.06 eV and below 2.23 eV", "formation_energy_in_r2scan_ev": 9.05, "bonds_of_the_added_Pd": "O at 1.92, O at 1.94, O at 1.95, O at 1.98, O at 1.98, O at 2.03 Å", "other_minima": [{"uncorrected_energy_over_this_in_hse06_ev": 0.13, "unpaired_electrons": 0}], "unpaired_electrons_tried_in_either_method": [0, 2, 4], "starts": {"HSE06": 2, "r²SCAN": 13}, "largest_force_ev_per_angstrom": 0.037, "relaxed_positions_of_atoms_that_moved_over_0.15_angstrom": {"O35": [2.16, 4.78, 11.03], "O41": [4.64, 3.32, 4.45], "O47": [2.33, 3.31, 5.43], "O60": [1.49, 4.82, 8.54], "Ti81": [1.02, 3.94, 7.13], "Ti96": [3.65, 4.6, 5.07]}}, {"charge": "−1", "unpaired_electrons": 1, "carriers": "on or beside the defect", "lowest_of_the_charges_tried_at_fermi_levels": "above 2.23 eV and below 2.78 eV", "formation_energy_in_r2scan_ev": 10.76, "correction_included_in_hse06_ev": -0.02, "bonds_of_the_added_Pd": "O at 1.93, O at 1.98, O at 2.00, O at 2.01, O at 2.13, O at 2.37 Å", "atoms_with_most_spin": [{"atom": "Pd108", "spin": 0.64}, {"atom": "O10", "spin": 0.16, "from_the_added_atom_angstrom": 2.1, "bonds": "Ti at 1.77, Ti at 2.08, Pd at 2.13 Å"}], "unpaired_electrons_tried_in_either_method": [1, 3], "starts": {"HSE06": 1, "r²SCAN": 13}, "largest_force_ev_per_angstrom": 0.011, "relaxed_positions_of_atoms_that_moved_over_0.15_angstrom": {"O8": [3.45, 4.96, 2.93], "O10": [10.1, 5.01, 0.93], "O29": [1.7, 6.88, 1.81], "O35": [2.16, 4.76, 10.99], "O47": [2.46, 3.35, 5.36], "O60": [1.44, 4.81, 8.53], "Ti81": [1.04, 3.93, 7.11]}}, {"charge": "−2", "unpaired_electrons": 2, "carriers": "on or beside the defect", "lowest_of_the_charges_tried_at_fermi_levels": "above 2.78 eV and below 3.42 eV", "formation_energy_in_r2scan_ev": 12.92, "correction_included_in_hse06_ev": 0.03, "bonds_of_the_added_Pd": "O at 2.05, O at 2.09, O at 2.13, O at 2.16, O at 2.22, O at 2.29 Å", "atoms_with_most_spin": [{"atom": "Pd108", "spin": 1.39}], "other_minima": [{"uncorrected_energy_over_this_in_hse06_ev": 0.12, "unpaired_electrons": 0}], "unpaired_electrons_tried_in_either_method": [0, 2], "starts": {"HSE06": 3, "r²SCAN": 17}, "largest_force_ev_per_angstrom": 0.032, "relaxed_positions_of_atoms_that_moved_over_0.15_angstrom": {"O8": [3.45, 4.97, 2.92], "O10": [10.16, 5.03, 0.91], "O20": [10.45, 7.16, 7.63], "O22": [2.71, 9.48, 3.08], "O29": [1.77, 7.07, 1.96], "O33": [9.54, 2.06, 3.63], "O35": [2.21, 4.76, 10.88], "O47": [2.46, 3.35, 5.43], "O60": [1.44, 4.79, 8.48], "O63": [0.69, 4.67, 3.61], "O64": [0.7, 2.91, 1.92], "Ti73": [9.84, 2.97, 0.94], "Ti81": [1.05, 3.88, 7.07], "Ti86": [1.67, 8.71, 1.65], "Ti87": [0.46, 2.78, 3.79], "Ti102": [2.21, 3.28, 9.69]}}, {"charge": "−3", "unpaired_electrons": 1, "carriers": "on or beside the defect", "lowest_of_the_charges_tried_at_fermi_levels": "above 3.42 eV and below 3.69 eV", "formation_energy_in_r2scan_ev": 15.61, "correction_included_in_hse06_ev": 0.12, "bonds_of_the_added_Pd": "O at 2.07, O at 2.10, O at 2.18, O at 2.34 Å", "atoms_with_most_spin": [{"atom": "Pd108", "spin": 0.77}], "other_minima": [{"uncorrected_energy_over_this_in_hse06_ev": 0.28, "unpaired_electrons": 3, "carriers": "some trapped elsewhere in the film"}], "unpaired_electrons_tried_in_either_method": [1, 3], "starts": {"HSE06": 3, "r²SCAN": 16}, "largest_force_ev_per_angstrom": 0.024, "relaxed_positions_of_atoms_that_moved_over_0.15_angstrom": {"O1": [8.72, 3.41, 10.37], "O8": [3.56, 4.99, 3.03], "O10": [10.1, 4.95, 0.81], "O16": [4.7, 7.53, 2.3], "O17": [3.22, 9.3, 0.61], "O20": [10.43, 7.15, 7.62], "O22": [2.73, 9.66, 3.13], "O26": [4.14, 1.19, 3.3], "O29": [2.2, 7.29, 2.54], "O30": [9.85, 3.68, 7.77], "O31": [1.65, 1.42, 3.89], "O33": [9.55, 2.07, 3.64], "O35": [2.15, 4.78, 10.9], "O40": [0.32, 9.28, 2.95], "O41": [4.77, 3.27, 4.57], "O43": [4.57, 4.91, 6.71], "O47": [2.46, 3.39, 5.48], "O60": [1.42, 4.78, 8.46], "O64": [0.68, 2.82, 1.88], "Ti73": [9.91, 2.97, 0.88], "Ti74": [3.16, 5.91, 9.95], "Ti75": [6.79, 3.4, 3.04], "Ti78": [4.85, 5.56, 2.05], "Ti81": [1.06, 3.87, 7.04], "Ti83": [3.61, 8.04, 3.87], "Ti86": [1.74, 8.81, 1.8], "Ti87": [0.49, 2.84, 3.7], "Ti88": [0.69, 8.64, 9.67], "Ti90": [1.3, 10.13, 4.48], "Ti102": [2.19, 3.32, 9.7], "Pd108": [1.1, 5.76, 1.61]}}, {"charge": "−4", "unpaired_electrons": 0, "carriers": "on or beside the defect", "lowest_of_the_charges_tried_at_fermi_levels": "above 3.69 eV", "formation_energy_in_r2scan_ev": 18.34, "correction_included_in_hse06_ev": 0.3, "bonds_of_the_added_Pd": "O at 1.98, O at 2.06, O at 2.30 Å", "other_minima": [{"uncorrected_energy_over_this_in_hse06_ev": 0.05, "unpaired_electrons": 2, "carriers": "some trapped elsewhere in the film"}], "unpaired_electrons_tried_in_either_method": [0, 2], "starts": {"HSE06": 2, "r²SCAN": 13}, "largest_force_ev_per_angstrom": 0.02, "relaxed_positions_of_atoms_that_moved_over_0.15_angstrom": {"O1": [8.74, 3.44, 10.37], "O8": [3.59, 4.95, 3.05], "O10": [10.16, 5.02, 0.86], "O16": [4.72, 7.51, 2.3], "O20": [10.42, 7.16, 7.61], "O22": [2.72, 9.62, 3.11], "O26": [4.14, 1.18, 3.32], "O29": [2.23, 7.25, 2.69], "O30": [9.85, 3.68, 7.8], "O31": [1.69, 1.41, 3.89], "O33": [9.54, 2.07, 3.65], "O35": [2.17, 4.7, 10.93], "O41": [4.76, 3.25, 4.61], "O43": [4.58, 4.9, 6.73], "O47": [2.47, 3.37, 5.54], "O60": [1.45, 4.77, 8.48], "O61": [6.27, 5.45, 3.34], "O63": [0.76, 4.63, 3.57], "O64": [0.69, 2.79, 1.9], "Ti73": [9.95, 3.03, 0.89], "Ti74": [3.13, 5.86, 9.99], "Ti75": [6.83, 3.4, 3.03], "Ti78": [4.86, 5.55, 2.07], "Ti81": [1.07, 3.86, 7.07], "Ti82": [3.43, 1.76, 4.86], "Ti83": [3.56, 8.03, 3.87], "Ti86": [1.67, 8.67, 1.75], "Ti87": [0.5, 2.8, 3.72], "Ti104": [6.64, 8.65, 5.73], "Pd108": [0.95, 6.06, 1.77]}}]}